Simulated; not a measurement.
{"step": "H2O* + O* → 2 OH*", "face": "CoSi(100)", "about": "Part of a network of reactions for the thermal atomic layer deposition of CoSi on itself. The slab was cut from the crystal at rev-vdW-DF2's lattice (a = 4.419 Å), and is 7.5 Å thick, with its lowest 50% of atoms held and Co and Si outermost. In rev-vdW-DF2 it had the lowest surface energy, by only 1 to 3%, of 29 endings of 6 low-index faces that aren't polar, each in its smallest cell, at chemical potentials midway between those of the film's equilibria with its two neighbouring solids. In rev-vdW-DF2's tests of this slab with Cl, CO and an adatom, a finer k-mesh than the energies' moved an energy of adsorption by up to 0.008 eV (0.5%), a wider cell (where the site was the same) by 0.005 eV (0.3%), and more held layers by 0.01 eV (0.7%), where the percentages are of those energies' mean size. The clean slab has no moment in rev-vdW-DF2, but r²SCAN+rVV10 has a magnetic state that is 20 meV an atom lower, which isn't used.", "method": "Plane-wave PAW DFT in our DFT code. rev-vdW-DF2 made the structures and vibrations, from starts that learned potentials proposed, and r²SCAN+rVV10, optB88-vdW and RPBE are single points on those structures. optB88-vdW is close kin to rev-vdW-DF2, so their agreement shows little, and RPBE has no dispersion, so it binds large fragments too weakly. A star marks what is adsorbed. Each fragment is alone in its cell on a clean face, where a film that grows is crowded and rough. Energies are electronic, with no zero-point energy unless they say so. The slab is Co48Si48, with its lowest 48 atoms held, in a cell of 1.17 nm² by 22.5 Å, with a dipole correction. Its k-mesh is 2×2 shifted for structures and 3×3 for energies, which are extrapolated from a Gaussian smearing of 0.2 eV. Each energy had a search for lower electronic states. rev-vdW-DF2's also tested for a magnet, and the other methods have spin only where it found one. Wavenumbers are with the slab held still, so by the reduced mass the stretch of a bond to one of its atoms is too low, by up to about half where that atom is much the lighter. Reactants and products are each at their lowest found, and apart, from runs that aren't among those timed here. Atoms count as bonded within 1.22 times the sum of their covalent radii plus 0.1 Å, and hollows of different stacking aren't told apart.", "search": "The learned potential PET-MAD began 18 scans and 40 guesses with the bonds half made, and refined the lowest, which it also tried at 24 other places. Another learned potential climbed from 32 copies of the lowest tops. DFT tried 2 of the lowest paths, and a lower one may exist. Moves between sites and conformers are taken to be faster than the step. One calculator jumped between all these structures, which is the likely cause of any warning on its trajectory's energy.", "known_errors": ["Against 15 barriers of small molecules on Ru, Rh, Ir and NiAl, derived from measurements (three are those of functionals that match molecular beams, one of them RPBE), the mean absolute error was 0.41 eV (46% of the mean size) in rev-vdW-DF2, 0.50 (55%) in r²SCAN+rVV10, 0.35 (39%) in optB88-vdW and 0.16 (18%) in RPBE. On average rev-vdW-DF2 put the 7 from the gas 0.56 eV (77%) too low, the 5 splittings on the surface 0.29 eV (31%) too low and the 3 recombinations 0.28 eV (22%) too high. In rev-vdW-DF2, 29 differences between them of over 0.2 eV (0.87 on average) were 58% off, and 86% had the right sign. So rev-vdW-DF2 missed our pass mark (0.2 eV and 25%, with differences under 50% off and 85% right in sign). RPBE met it. Trends between faces are barely tested. No measured case had a halogen, a precursor or a large ligand, or was on Mo or a silicide.", "A random 162 steps were searched again on PET-MAD alone, about three times as hard and from another seed. In rev-vdW-DF2 its top was over 0.1 eV lower (about 14% of a typical barrier) in 24, and that much higher in 11. Only 10 of the lower ones were converged saddles that lead to the products, and those were at most 0.5 eV lower.", "As a test of the program alone, VASP made r²SCAN+rVV10 single points on the same structures for 1099 steps of smaller fragments without spin. Its barriers differed from our DFT code's by a mean 0.004 eV (0.6% of their mean size), and by at most 0.03."], "outcome": "The top is a saddle that was converged on DFT's forces, with a negative curvature along its mode. DFT relaxations from its two sides gave the structures before and after it. Those could stop at 0.05 eV/Å, so either may be a shelf and no true minimum.", "top_above_the_reactants_eV": {"rev-vdW-DF2": 0.04, "r²SCAN+rVV10": 0.09, "optB88-vdW": 0.06, "RPBE": -0.01, "range": "0.10 eV, of values near zero (0.05 eV without RPBE)"}, "reaction_energy_eV": {"rev-vdW-DF2": -0.58, "r²SCAN+rVV10": -0.67, "optB88-vdW": -0.56, "RPBE": -0.73, "range": "0.17 eV, 27% of their mean size (0.11 eV without RPBE)", "signs": "agree"}, "rates": {"about": "By transition-state theory, at kT/h over the highest in free energy of the top and the two sides, with no tunnelling, diffusion or count of equivalent paths. Where two fragments meet, a constant is per site, and is to be multiplied by both coverages. The adsorbate's atoms vibrate harmonically on a rigid slab, with imaginary modes and those under 50 cm⁻¹ raised to that, which understates the entropy of what is loosely bound.", "°C": [200, 300, 400], "forward": {"rev-vdW-DF2_zero_point_change_to_the_top_eV": -0.1, "rev-vdW-DF2_prefactor_over_the_top_at_300_°C_per_s": "1.2e+12", "log10_rate_constant_per_s": {"rev-vdW-DF2": [12.8, 12.6, 12.5], "r²SCAN+rVV10": [12.2, 12.2, 12.1], "optB88-vdW": [12.6, 12.5, 12.4], "RPBE": [13.0, 13.1, 12.9], "range": [0.8, 0.9, 0.8], "range_without_RPBE": [0.6, 0.4, 0.4]}}, "backward": {"rev-vdW-DF2_zero_point_change_to_the_top_eV": -0.1, "rev-vdW-DF2_prefactor_over_the_top_at_300_°C_per_s": "3.8e+12", "log10_rate_constant_per_s": {"rev-vdW-DF2": [7.0, 7.9, 8.6], "r²SCAN+rVV10": [5.6, 6.8, 7.7], "optB88-vdW": [7.1, 8.0, 8.7], "RPBE": [5.7, 7.1, 8.0], "range": [1.5, 1.2, 1.0], "range_without_RPBE": [1.5, 1.2, 1.0]}}}, "in_rev-vdW-DF2": {"apart": {"H2O*": "O to 1 Co", "O*": "O to 1 Co and 2 Si", "OH*": "O to 1 Co and 1 Si"}, "along_the_path": {"before": {"eV_against_the_top_on_the_structures_mesh": -0.25, "parting_O1–H2_Å": 1.01, "forming_H2–O4_Å": 1.79, "bonded": "O to 1 Co; O to 1 Co and 1 Si"}, "top": {"eV_against_the_top_on_the_structures_mesh": 0.0, "parting_O1–H2_Å": 1.36, "forming_H2–O4_Å": 1.13, "bonded": "O to 1 Co; O to 1 Co and 1 Si"}, "after": {"eV_against_the_top_on_the_structures_mesh": -0.01, "parting_O1–H2_Å": 1.6, "forming_H2–O4_Å": 1.04, "bonded": "O to 1 Co; O to 1 Co and 1 Si"}}, "at_the_top": {"bonds_to_the_slab_Å": {"O1–Co(s)": [1.97], "O4–Si(s)": [1.7], "O4–Co(s)": [2.08]}, "own_bonds_Å": {"O1–H3": 0.97, "H2–O4": 1.13}, "bader_charge_e": -1.33, "bader_charges_e": {"O1": -1.1, "H2": 0.61, "H3": 0.53, "O4": -1.38}, "work_function_eV": {"clean": 4.79, "with_it": 4.92}, "d_band_centre_of_the_bonded_atoms_when_clean_eV": -1.05, "moment_of_the_cell_μB": 0.46, "largest_move_of_a_slab_atom_Å": 0.21, "wavenumbers_cm-1": "435i 138 195 259 366 451 631 802 936 1282 1421 3664", "structure_Å": "O1 0.00 0.00 1.74; H2 1.26 0.50 1.61; H3 -0.55 0.67 2.18; O4 2.27 0.96 1.37; Co(s) -0.86 -0.59 0.07; Si(s) 3.19 0.32 0.09; Co(s) 2.06 2.55 0.04"}}, "doubts": ["Some of these results are doubtful; see the notes after them."], "notes_on_the_results": {"doubts": ["OH* has a moment, but r²SCAN+rVV10 would make the whole slab a magnet. So that method ran without spin, and its energy includes rev-vdW-DF2's change with spin, of -0.00 eV.", "The top has a moment, but r²SCAN+rVV10 would make the whole slab a magnet. So that method ran without spin, and its energy includes rev-vdW-DF2's change with spin, of -0.01 eV.", "The minimum just before the top, with the reactants side by side, lies 0.20 eV below them apart, so the barrier from there is that much higher."]}, "run_times": ["a search for a fragment's poses with the learned potential PET-MAD (99 atoms): 187 s on 16 vCPUs (AMD EPYC).", "a search for a step's saddles with the learned potential PET-MAD (100 atoms): 1,286 s on 16 vCPUs (AMD EPYC).", "rev-vdW-DF2 search for a saddle and its ends in our DFT code, with the learned potential PET-MAD choosing the steps (100 atoms): 474 s on 16 vCPUs (AMD EPYC).", "rev-vdW-DF2 relaxation of a slab in our DFT code (96 atoms): 26 s on 16 vCPUs (AMD EPYC).", "rev-vdW-DF2 single point on a slab in our DFT code, with a search for lower electronic states, 4 runs (96 to 100 atoms): 20 to 821 s each on 16 vCPUs (AMD EPYC).", "r²SCAN+rVV10 single point on a slab in our DFT code, with a search for lower electronic states, 2 runs (96 to 100 atoms): 140 to 217 s each on 16 vCPUs (AMD EPYC).", "optB88-vdW single point on a slab in our DFT code, with a search for lower electronic states, 2 runs (96 to 100 atoms): 38 to 1,685 s each on 16 vCPUs (AMD EPYC).", "RPBE single point on a slab in our DFT code, with a search for lower electronic states, 2 runs (96 to 100 atoms): 33 to 663 s each on 16 vCPUs (AMD EPYC).", "searches for saddles and their ends with a learned potential, and not DFT (100 atoms): 14 s on one shared H100.", "rev-vdW-DF2 force constants of an adsorbate by finite differences in our DFT code (100 atoms): 636 s on 16 vCPUs (AMD EPYC)."]}